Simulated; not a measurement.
{"formula": "Sc3Rh4Ga", "space_group": "R-3m", "property": "orbital make-up of the electronic states", "method": {"name": "r²SCAN, with Löwdin's projections of the states", "program": "our DFT code", "known_error": "In our tests on 61 crystals, our DFT code and VASP agreed within 0.05 eV on a centre and 1 point on a share nine times in ten, but another choice of orbitals often changes a share by 10 to 60% of itself, and typically moves a centre by 0.1 eV, or by 0.3 for an early metal's d and 0.7 for a metal's p."}, "notes": ["Our DFT code projects the states on free atoms' orbitals, made orthogonal by Löwdin's method, and our own script averages over energy, so counts and shares are approximate.", "A shell's centre is the mean energy of the middle 80% of its filled states, over all its element's atoms, and its marks are the means around their 10% and 90% points. Its count includes its share of the bonds, so a formally empty shell has one too.", "Energies are from the Fermi level, and states are counted down to −12 eV, or −17 for Sc 3d, Ga 4s and Ga 4p. A shell may have gaps between its marks, so its centre is a mean and needn't be a level. Weight in a distant band can pull a mark far out, and the centre too.", "Densities of states are of both spins, and are converged to about 5%, except beside narrow peaks and in dips. Those at the Fermi level are averaged over about 0.1 eV, so beside a steep edge they take in its tail.", "The rest of the states lies in shells that aren't named, such as most elements' outer s, or in no orbital, as between the atoms. Most metals' empty p shells aren't projected on, so their neighbours' counts and shares take in part of that weight.", "The d shell of Sc is wide enough to take in part of the neighbours' states, so its weight in the filled states and at the Fermi level can be too high."], "structure": {"cell": {"a": 4.458, "c": 21.832}, "sites": [["Sc", "3a", 0, 0, 0], ["Sc", "6c", 0, 0, 0.2456], ["Rh", "6c", 0, 0, 0.125], ["Rh", "6c", 0, 0, 0.3764], ["Ga", "3b", 0, 0, 0.5]], "relaxed_in": "r²SCAN", "starting_structure": "a calculated one from the Alexandria database"}, "values": {"filled_shells": {"Sc 3d": {"electrons_per_atom": 1.8, "centre_eV": -2.86, "lower_mark_eV": -4.6, "upper_mark_eV": -0.7}, "Rh 4d": {"electrons_per_atom": 8.4, "centre_eV": -2.97, "lower_mark_eV": -4.3, "upper_mark_eV": -1.7}, "Ga 4s": {"electrons_per_atom": 1.2, "centre_eV": -7.3, "lower_mark_eV": -8.5, "upper_mark_eV": -2.0}, "Ga 4p": {"electrons_per_atom": 2.3, "centre_eV": -3.64, "lower_mark_eV": -5.3, "upper_mark_eV": -0.8}}, "states_at_the_fermi_level_per_eV_per_atom": 0.17, "mean_states_per_eV_per_atom_in_ranges_from_the_fermi_level": {"−1.5 to 0 eV": 0.37, "−0.3 to 0 eV": 0.2, "0 to 0.3 eV": 0.27, "0 to 1.5 eV": 0.61}, "shares_at_the_fermi_level_percent": {"Sc 3d": 39, "Rh 4d": 25, "Ga 4p": 18, "Ga 4s": 1, "the rest": 17}, "states_at_the_fermi_level_per_eV_per_atom_of_its_element": {"Sc 3d": 0.17, "Rh 4d": 0.081, "Ga 4s": 0.012, "Ga 4p": 0.24}}, "ground_state": {"method": "r²SCAN", "program": "our DFT code", "energy_above_hull_meV_per_atom": 20, "magnetic_order": "none"}, "notes_on_the_results": {"notes": ["Within 1.5 eV of the Fermi level the density of states, per eV and atom and averaged over about 0.1 eV, is highest (0.86) at +1.15 eV. Within 1.5 eV of the Fermi level it is lowest (0.14) at −0.05 eV."]}, "run_times": {"this_property": ["Our DFT code, r²SCAN single point with density of states (8 atoms, 9×9×9 k-mesh, 17×17×17 k-mesh for the density of states): 31 s on 16 vCPUs (AMD EPYC)."]}}